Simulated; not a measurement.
{"formula": "Sr3Ga4O9", "space_group": "P-1", "property": "surface energy and band edges", "of": {"face": "(0 1 0)", "terminations": ["Sr, with O at 0.28 Å beneath it as cut", "O, with Ga at 0.53 Å beneath it as cut"]}, "method": {"name": "r²SCAN on a slab, with HSE06 for the band edges that are marked so", "program": "dft", "known_error": "In our tests on ten faces, ionisation energies were on average 0.4 eV off in HSE06 and 0.8 in r²SCAN, and up to 1.1 and 1.7 too low (MgO), and seven faces' affinities 0.3 and 0.4 eV off on average, and up to 0.9 and 1.2; the surface energy is untested."}, "notes": ["The band edges are the crystal's own, and leave out the face's states in the gap, which either side may hold.", "The slab's two sides differ, so its energy and stress are their means, and any pair of numbers is in the order of the terminations.", "The slab is bare and stoichiometric. A learned potential (PET-OMat) chose its cut and starting positions, from which r²SCAN relaxed it, with its middle held. A reconstruction may have been missed.", "The remaining notes are on the crystal's structure and ground state.", "The gap in r²SCAN is typically 20 to 30% too narrow, by our tests."], "structure": {"cell": {"a": 6.752, "b": 8.037, "c": 9.721, "alpha": 85.1, "beta": 72.56, "gamma": 74.36}, "sites": [["Sr", "2i", 0.0587, 0.0521, 0.1889], ["Sr", "2i", 0.1855, 0.5684, 0.177], ["Sr", "2i", 0.3132, 0.2148, 0.4605], ["Ga", "2i", 0.2511, 0.7496, 0.4434], ["Ga", "2i", 0.3355, 0.5515, 0.7336], ["Ga", "2i", 0.3906, 0.1709, 0.8006], ["Ga", "2i", 0.4388, 0.8055, 0.919], ["O", "2i", 0.0195, 0.8168, 0.3761], ["O", "2i", 0.206, 0.3734, 0.7632], ["O", "2i", 0.2171, 0.7409, 0.6383], ["O", "2i", 0.2425, 0.0155, 0.8984], ["O", "2i", 0.292, 0.2423, 0.2027], ["O", "2i", 0.3016, 0.6359, 0.9123], ["O", "2i", 0.377, 0.5223, 0.371], ["O", "2i", 0.4104, 0.801, 0.1143], ["O", "2i", 0.4368, 0.8973, 0.3849]], "relaxed_in": "r²SCAN", "starting_structure": "a calculated one from the Materials Project", "slab": {"atoms": 96, "thickness_A": 23.2, "surface_cell": {"a": 6.75, "b": 9.72, "gamma": 107.4}}}, "values": {"mean_surface_energy_J_per_m2": 1.05, "ionisation_energy_eV": [4.97, 6.54], "electron_affinity_eV": [1.42, 2.99], "ionisation_energy_hse06_eV": [5.74, 7.29], "electron_affinity_hse06_eV": [1.1, 2.65], "filled_surface_states_above_valence_top_eV": 0.43, "mean_tensile_surface_stress_averaged_over_directions_N_per_m": -0.3, "outer_atoms_move_out_from_slab_middle_A": [{"Sr": -0.2}, {"O": 0.05}]}, "ground_state": {"method": "r²SCAN", "program": "dft", "energy_above_hull_meV_per_atom": 0, "magnetic_order": "none"}, "notes_on_the_results": {"notes": ["The cut breaks 9.6 Sr–O (2.45 to 2.62 Å) and 3.2 Ga–O (1.83 to 1.88 Å) bonds per nm², besides 1.6 Sr–O (3.30 Å) contacts, for the two new faces together."]}, "run_times": {"this_property": ["The learned potential PET-OMat, first guess at the structure, which DFT may not use (32 atoms): 11 s on 4 vCPUs (AMD EPYC).", "The learned potential PET-OMat, screening and relaxations of candidate slabs, 3 runs (at most 128 atoms): from 3.6 min (1 face) to 26 min (16 faces) on 16 vCPUs (AMD EPYC), summing to 35 min.", "r²SCAN relaxation in a fixed cell, 6 runs (cell with vacuum): from 29 s (64 atoms, 6 k-points, 6 steps) to 2.7 min (96 atoms, 4 k-points, 7 steps) on 16 vCPUs, summing to 7.1 min.", "r²SCAN single point, 13 runs: from 9 s (32 atoms, 3×3×3 k-mesh) to 79 s (96 atoms, 9 k-points, cell with vacuum) on 16 vCPUs, summing to 6.8 min.", "r²SCAN single point with band energies, 4 runs: from 9 s (32 atoms, 18 k-points, bands at 1 k-point) to 2.5 min (96 atoms, 9 k-points, bands at 17 k-points, cell with vacuum) on 16 vCPUs, summing to 5.5 min.", "r²SCAN single point with band energies (32 atoms, 12 k-points, bands at 1 k-point): 18 s on 4 vCPUs (AMD EPYC).", "HSE06 single point with band energies (32 atoms, 12 k-points, bands at 1 k-point): 35 s on 16 vCPUs (Intel Xeon).", "HSE06 single point, unfinished (64 atoms, 4 k-points, cell with vacuum): 5.0 h on 16 vCPUs (AMD EPYC).", "HSE06 single point, 2 runs (64 atoms, 4 k-points, cell with vacuum): 35 to 68 min each on 16 vCPUs.", "Together these used 122 vCPU-hours.", "These runs were for 3 cuts of its faces together."]}}